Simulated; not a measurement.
{"formula": "Na4Ga3Si3O12Br", "space_group": "P-43n", "property": "electric field gradients and quadrupole couplings", "method": {"name": "r²SCAN", "program": "dft", "known_error": "In our tests on 74 crystals, 83 quadrupole couplings of various elements lay typically 10% from the measured ones, and within 25% four times in five, though small ones can be far off."}, "notes": ["The gradients are for atoms at rest. Vzz is the tensor's principal value of largest size. A coupling is the size of eQVzz/h, for the isotope's tabulated quadrupole moment Q (Stone, IAEA, INDC(NDS)-0833, 2021).", "The remaining notes are on the crystal's structure and ground state.", "The gap in r²SCAN is typically 20 to 30% too narrow, by our tests."], "structure": {"cell": {"a": 9.001}, "sites": [["Na", "8e", 0.181, 0.181, 0.181], ["Ga", "6c", 0.25, 0.5, 0], ["Si", "6d", 0.25, 0, 0.5], ["O", "24i", 0.0696, 0.365, 0.6518], ["Br", "2a", 0, 0, 0]], "relaxed_in": "r²SCAN", "starting_structure": "a calculated one from the Materials Project"}, "values": {"sites": {"Na": {"Vzz_1e21_V_per_m2": 0.188, "asymmetry": 0.0, "isotope": "23Na", "quadrupole_coupling_size_MHz": 0.472, "highest_NQR_line_MHz": 0.236}, "Ga": {"Vzz_1e21_V_per_m2": -0.99, "asymmetry": 0.0, "Vzz_axis": "along ⟨100⟩", "isotope": "69Ga", "quadrupole_coupling_size_MHz": 4.09, "highest_NQR_line_MHz": 2.04}, "Si": {"Vzz_1e21_V_per_m2": 0.34, "asymmetry": 0.0}, "O": {"Vzz_1e21_V_per_m2": 7.86, "asymmetry": 0.42, "isotope": "17O", "quadrupole_coupling_size_MHz": 4.86, "highest_NQR_line_MHz": 1.41}, "Br": {"Vzz_1e21_V_per_m2": 0.0}}}, "ground_state": {"method": "r²SCAN", "program": "dft", "energy_above_hull_meV_per_atom": 0, "magnetic_order": "none"}, "notes_on_the_results": {"notes": ["Among the atoms of Ga, Vzz lies along 3 different directions.", "By Löwdin's projections, Ga's p orbital along the axis of Vzz holds 0.41 electrons, and the two across it 0.41 each on average. These counts move charge from anions to cations, so they compare only between sites with like neighbours, and to about 0.03 electron. In our tests an imbalance of under 0.2 electron followed the gradient poorly."]}, "run_times": {"this_property": ["r²SCAN single point with electric field gradients (46 atoms, 54 k-points): 14 s on 16 vCPUs (AMD EPYC).", "r²SCAN single point (46 atoms, 54 k-points): 23 s on 16 vCPUs (AMD EPYC).", "Together these used 9.9 vCPU-minutes."]}}